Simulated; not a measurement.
{"formula": "TaFeRu2", "space_group": "Fm-3m", "property": "Bader charges", "method": {"name": "r²SCAN, with Bader's analysis of the density", "program": "our DFT code", "known_error": "In our tests on over 100 crystals, our DFT code's and VASP's mean charges of an element differed by 0.01 e in the median, and by about 0.3 e at most, in perchlorates, where our DFT code's match a calculation with all the electrons."}, "notes": ["A Bader charge is not an oxidation state: in a salt it's usually smaller, and in an alloy it also counts how the atoms share the space.", "Our own script averages the atoms' charges, and gives any maximum of the density on a bond between two like atoms of a non-metal or metalloid to those atoms.", "Electrons between the atoms, as in an electride, count as an atom's unless the density has a maximum there.", "The values leave out spin–orbit coupling.", "The remaining notes are on the crystal's structure and ground state.", "The magnetic orders were compared without spin–orbit coupling, which is strong on Ru, and can change which is lowest.", "r²SCAN can give a metal moments that are too large, or that the real one lacks, and can choose the wrong order."], "values": {"mean_charges_e": {"Ta": 1.35, "Fe": 0.53, "Ru": -0.94}, "mean_basin_volumes_Å3": {"Ta": 12.8, "Fe": 10.8, "Ru": 17.3}}, "structure": {"cell": {"a": 6.149}, "sites": [["Ta", "4a", 0, 0, 0], ["Fe", "4b", 0.5, 0.5, 0.5], ["Ru", "8c", 0.25, 0.25, 0.25]], "relaxed_in": "r²SCAN", "starting_structure": "a calculated one from the Open Quantum Materials Database"}, "ground_state": {"method": "r²SCAN", "program": "our DFT code", "energy_above_hull_meV_per_atom": 0, "magnetic_order": "ferromagnetic"}, "run_times": {"this_property": ["Our DFT code, r²SCAN single point with Bader charges (4 atoms, 15×15×15 k-mesh, spin-polarised): 34 s on 4 vCPUs (AMD EPYC)."]}}